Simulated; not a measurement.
{"formula": "C4H8Cl4NOP", "space_group": "P2_1/c", "property": "electric field gradients and quadrupole couplings", "method": {"name": "r²SCAN+rVV10", "program": "dft", "known_error": "In our tests on 74 crystals, 83 quadrupole couplings of various elements lay typically 10% from the measured ones, and within 25% four times in five, though small ones can be far off."}, "notes": ["The gradients are for atoms at rest. Vzz is the tensor's principal value of largest size. A coupling is the size of eQVzz/h, for the isotope's tabulated quadrupole moment Q (Stone, IAEA, INDC(NDS)-0833, 2021). A site's number counts its element's sites in the structure's order.", "Our tests had no ²H, and no ¹⁴N in a molecule. Where water or a CH₃, NH₃ or NH₄ group turns, a measured coupling is an average, and can be far smaller.", "The remaining notes are on the crystal's structure and ground state.", "In a crystal of molecules, the gap in r²SCAN+rVV10 was typically 35 to 45% narrower than by G₀W₀ in our tests."], "values": {"sites": {"C1": {"Vzz_1e21_V_per_m2": 3.5, "asymmetry": 0.4}, "C2": {"Vzz_1e21_V_per_m2": 4.56, "asymmetry": 0.19}, "C3": {"Vzz_1e21_V_per_m2": 4.73, "asymmetry": 0.26}, "C4": {"Vzz_1e21_V_per_m2": 3.21, "asymmetry": 0.42}, "H1": {"Vzz_1e21_V_per_m2": 2.62, "asymmetry": 0.06, "isotope": "2H", "quadrupole_coupling_size_MHz": 0.181, "highest_NQR_line_MHz": 0.139}, "H2": {"Vzz_1e21_V_per_m2": 2.59, "asymmetry": 0.08, "isotope": "2H", "quadrupole_coupling_size_MHz": 0.179, "highest_NQR_line_MHz": 0.137}, "H3": {"Vzz_1e21_V_per_m2": 2.75, "asymmetry": 0.06, "isotope": "2H", "quadrupole_coupling_size_MHz": 0.19, "highest_NQR_line_MHz": 0.145}, "H4": {"Vzz_1e21_V_per_m2": 2.66, "asymmetry": 0.05, "isotope": "2H", "quadrupole_coupling_size_MHz": 0.184, "highest_NQR_line_MHz": 0.141}, "H5": {"Vzz_1e21_V_per_m2": 2.67, "asymmetry": 0.06, "isotope": "2H", "quadrupole_coupling_size_MHz": 0.185, "highest_NQR_line_MHz": 0.141}, "H6": {"Vzz_1e21_V_per_m2": 2.74, "asymmetry": 0.05, "isotope": "2H", "quadrupole_coupling_size_MHz": 0.189, "highest_NQR_line_MHz": 0.144}, "H7": {"Vzz_1e21_V_per_m2": 2.66, "asymmetry": 0.06, "isotope": "2H", "quadrupole_coupling_size_MHz": 0.184, "highest_NQR_line_MHz": 0.141}, "H8": {"Vzz_1e21_V_per_m2": 2.66, "asymmetry": 0.09, "isotope": "2H", "quadrupole_coupling_size_MHz": 0.184, "highest_NQR_line_MHz": 0.142}, "P": {"Vzz_1e21_V_per_m2": -6.94, "asymmetry": 0.47}, "O": {"Vzz_1e21_V_per_m2": 7.77, "asymmetry": 0.01, "isotope": "17O", "quadrupole_coupling_size_MHz": 4.81, "highest_NQR_line_MHz": 1.44}, "N": {"Vzz_1e21_V_per_m2": -11.1, "asymmetry": 0.05, "isotope": "14N", "quadrupole_coupling_size_MHz": 5.47, "highest_NQR_line_MHz": 4.17}, "Cl1": {"Vzz_1e21_V_per_m2": 27.0, "asymmetry": 0.06, "Vzz_axis": "towards a neighbouring P", "isotope": "35Cl", "quadrupole_coupling_size_MHz": 53.4, "highest_NQR_line_MHz": 26.7}, "Cl2": {"Vzz_1e21_V_per_m2": 34.9, "asymmetry": 0.05, "Vzz_axis": "towards a neighbouring C", "isotope": "35Cl", "quadrupole_coupling_size_MHz": 68.9, "highest_NQR_line_MHz": 34.5}, "Cl3": {"Vzz_1e21_V_per_m2": 35.2, "asymmetry": 0.06, "Vzz_axis": "towards a neighbouring C", "isotope": "35Cl", "quadrupole_coupling_size_MHz": 69.6, "highest_NQR_line_MHz": 34.8}, "Cl4": {"Vzz_1e21_V_per_m2": 27.2, "asymmetry": 0.08, "Vzz_axis": "towards a neighbouring P", "isotope": "35Cl", "quadrupole_coupling_size_MHz": 53.8, "highest_NQR_line_MHz": 26.9}}}, "structure": {"cell": {"a": 8.898, "b": 8.265, "c": 12.897, "beta": 102.71}, "sites": [["C", "4e", 0.1167, 0.1655, 0.1353], ["C", "4e", 0.2142, 0.018, 0.1728], ["C", "4e", 0.2205, 0.522, 0.2209], ["C", "4e", 0.3072, 0.1048, 0.6718], ["H", "4e", 0.0173, 0.1314, 0.0733], ["H", "4e", 0.0741, 0.2138, 0.2026], ["H", "4e", 0.1469, 0.5712, 0.7049], ["H", "4e", 0.1458, 0.0325, 0.7678], ["H", "4e", 0.1555, 0.604, 0.1616], ["H", "4e", 0.319, 0.0465, 0.2315], ["H", "4e", 0.375, 0.1823, 0.7333], ["H", "4e", 0.3887, 0.0453, 0.632], ["P", "4e", 0.1927, 0.1848, 0.4683], ["O", "4e", 0.0754, 0.2199, 0.8962], ["N", "4e", 0.2008, 0.2045, 0.5948], ["Cl", "4e", 0.1711, 0.5563, 0.94], ["Cl", "4e", 0.2745, 0.5763, 0.5636], ["Cl", "4e", 0.3582, 0.6423, 0.3116], ["Cl", "4e", 0.4078, 0.2204, 0.4438]], "relaxed_in": "r²SCAN+rVV10", "starting_structure": "a measured one from the Crystallography Open Database"}, "ground_state": {"method": "r²SCAN+rVV10", "program": "dft", "energy_above_hull_meV_per_atom": 156, "magnetic_order": "none"}, "notes_on_the_results": {"notes": ["By Löwdin's projections, Cl2's p orbital along the axis of Vzz holds 1.29 electrons, and the two across it 1.96 each on average; Cl3's p orbital along the axis of Vzz holds 1.29 electrons, and the two across it 1.96 each on average; Cl4's p orbital along the axis of Vzz holds 1.44 electrons, and the two across it 1.92 each on average. These counts move charge from anions to cations, so they compare only between sites with like neighbours, and to about 0.03 electron. In our tests such counts followed large changes of a gradient, but not always those of about 10%.", "The remaining notes are on the crystal's structure and ground state.", "Its volume ends 7% smaller than in the measured structure from which it began. The calculation leaves out thermal and zero-point expansion."]}, "run_times": {"this_property": ["r²SCAN+rVV10 single point with electric field gradients (76 atoms, 48 k-points): 33 s on 16 vCPUs (Intel Xeon).", "r²SCAN+rVV10 single point (76 atoms, 48 k-points): 31 s on 16 vCPUs (AMD EPYC).", "Together these used 17 vCPU-minutes."]}}